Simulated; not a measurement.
{"formula": "Cs3TlPu2Cl9", "space_group": "C2/m", "property": "relaxed structure and formation energy", "method": {"name": "r²SCAN+U (U = 1 eV on Pu)", "program": "dft", "known_error": "On 18 oxides and halides of Np and Pu in our tests, each left out of the fit of its elements' energies, it missed measured formation enthalpies by 0.04 eV per atom on average, but, partly against estimated enthalpies, it put some halides 0.05 to 0.27 too low."}, "notes": ["A learned potential took the relaxation's first steps, and DFT finished it. No distortion of lower symmetry was looked for, except any that an order of spins or orbitals brings, so the crystal may be unstable against one.", "The values with spin–orbit coupling rest on a further run, with no atom moved and the spins started along c. All the others leave it out.", "The hull is built from a list of measured and predicted phases of these elements, in the same method. Most of those were relaxed by a learned potential and then loosely by DFT, which in a few left the potential's cell as it was.", "The energies of the metals with a U, and of O₂, F₂ and Cl₂, each have a shift that is fitted to measured formation enthalpies.", "The density takes Pu's mass number as 244.", "The states at the Fermi level are averaged over about 0.1 eV.", "A label such as Cs1 counts that element's sites, in the structure's order.", "The formation energy is relative to bcc Cs, hcp Tl, Pu's fitted energy and Cl₂'s fitted energy.", "Our list of phases has no other structure of this formula, so none was compared.", "The moments on plutonium are the spins alone, without the orbital moment, which opposes the spin and is usually as large or larger. The real moments on plutonium, and their order, may be quite different, and in many such metals they vanish. With five 5f electrons plutonium's real moment is about 1 μB at most, and with six it is zero, so a larger spin here doesn't mean a larger real moment.", "Plutonium has no stable isotope, so this crystal is radioactive.", "The formation energy isn't corrected for spin–orbit coupling.", "r²SCAN+U can choose the wrong magnetic order, or give one to a crystal that really has none."], "caution": "Some of these results are doubtful; see the notes after them.", "values": {"formation_energy_eV_per_atom": -2.2, "energy_above_hull_meV_per_atom": 56, "band_gap_eV": 0.0, "states_at_fermi_level_per_eV_per_atom": 0.47, "unenhanced_sommerfeld_coefficient_mJ_per_K2_per_mol_of_atoms": 1.11, "density_g_per_cm3": 4.22, "volume_Å3_per_atom": 37.03, "magnetic_order": "ferromagnetic", "kind_of_order_is_decided_in_this_method": false, "net_moment_μB_per_formula_unit": 11.0, "band_gap_with_spin_orbit_eV": 0.0, "states_at_fermi_level_with_spin_orbit_per_eV_per_atom": 0.47, "dimensions_of_bonding": 3, "is_polar": false, "nearest_neighbours_Å": {"Pu–Cl": 2.72, "Tl–Cl": 3.06, "Cs–Cl": 3.62}, "neighbours": {"Cs1": "10 Cl (4 at 3.62, 4 at 3.92 and 2 at 3.96 Å) [2 more Cl at 4.57 Å]", "Cs2": "10 Cl at 3.69 to 4.14 Å [2 more Cl at 4.94 Å]", "Tl": "6 Cl (4 at 3.06 and 2 at 3.17 Å) [TlCl₆ octahedron, angles 79 to 101°]", "Pu": "6 Cl at 2.72 to 2.86 Å [PuCl₆ octahedron, angles 83 to 99°]", "Cl1 and Cl2": "2 Pu at 2.81 to 2.86 Å (180° apart) and 4 Cs at 3.92 to 3.98 Å", "Cl3 and Cl4": "1 Pu at 2.72 to 2.75 Å, 1 Tl at 3.06 to 3.17 Å and 3 Cs at 3.62 to 4.14 Å"}, "lowest_mixture_of_other_formulas": [{"formula": "Cs3PuCl6", "space_group": "C2/c", "share_of_atoms": 0.667, "formation_energy_eV_per_atom": -2.399, "structure_is_by_analogy": true}, {"formula": "PuCl3", "space_group": "P6_3/m", "share_of_atoms": 0.267, "formation_energy_eV_per_atom": -2.461, "structure_is_from": "the Materials Project"}, {"formula": "Tl", "share_of_atoms": 0.067}], "energy_above_that_mixture_meV_per_atom": 56}, "structure": {"cell": {"a": 13.536, "b": 7.928, "c": 10.356, "beta": 91.75}, "sites": [["Cs", "2a", 0, 0, 0], ["Cs", "4i", 0.3241, 0, 0.6844], ["Tl", "2c", 0, 0, 0.5], ["Pu", "4i", 0.3393, 0, 0.165], ["Cl", "2b", 0, 0.5, 0], ["Cl", "4e", 0.25, 0.25, 0], ["Cl", "4i", 0.2046, 0, 0.3589], ["Cl", "8j", 0.0562, 0.2468, 0.7173]], "relaxed_in": "r²SCAN+U (U = 1 eV on Pu)", "before_relaxation": {"source": "a calculated one from the Alexandria database", "space_group": "P-3m1", "cell": {"a": 8.103, "c": 10.023}, "sites": [["Cs", "1a", 0, 0, 0], ["Cs", "2d", "1/3", "2/3", 0.3621], ["Tl", "1b", 0, 0, 0.5], ["Pu", "2d", "1/3", "2/3", 0.844], ["Cl", "3e", 0.5, 0, 0], ["Cl", "6i", 0.1752, 0.8248, 0.686]]}}, "notes_on_the_results": {"notes": ["The crystal's relaxation moved far from the starting structure.", "The crystal's relaxation began in space group P-3m1 with 15 atoms in the primitive cell, and didn't keep that symmetry.", "Through its 6 Cl, Tl shares corners with 6 Pu. Through its 6 Cl, Pu shares corners with 3 Tl and 3 Pu (Pu–Cl–Pu 180°). That count leaves out Cs.", "The magnetic order is undecided, since the lowest states are too close to rank with confidence.", "Occupations of the f shells' natural orbitals, out of 1 for each spin, with U = 1 eV on Pu: Pu, majority 1.00, 0.99 × 4, 0.52, 0.04 and minority 0.03, 0.02 × 2, 0.01 × 3, 0.00. These 5f orbitals are found without spin–orbit coupling, which would mix them, so the real states are combinations of them.", "The electrons with a U may settle in several states, and this is the lowest that a search found in this cell. The orbitals with a U have less symmetry than the starting structure, and the atoms were free to follow. An order of f orbitals can distort a crystal far more here than it really does.", "Any gap is under 0.05 eV. Its Fermi level lies about 0.1 eV above a gap of about 0.9 eV, with 1 electron between them for every 15 atoms, and about 0.2 eV below a gap of about 0.6 eV, with 1 hole between them for every 15 atoms.", "The crystal comes out as a metal with its U, which suits insulators: a U favours moments, and an order of charges or orbitals that would open a gap can be missed."]}, "run_times": {"relaxation_and_ground_state": ["The learned potential PET-OMat, first guess at the structure, which DFT may not use (15 atoms): 13 s on 4 vCPUs (AMD EPYC).", "r²SCAN+U single point, 10 runs (15 atoms, spin-polarised): from 43 s (16 k-points, light settings) to 7.6 min (18 k-points) on 4 vCPUs (Intel Xeon), summing to 35 min.", "r²SCAN+U single point, 17 runs (spin-polarised, light settings): from 23 s (30 atoms, 30 k-points) to 3.3 min (30 atoms, 32 k-points) on 16 vCPUs, summing to 26 min.", "r²SCAN+U single point (60 atoms, 32 k-points, spin-polarised, light settings): 7.4 min on 32 vCPUs (Intel Xeon).", "r²SCAN+U search for the lowest filling of the orbitals, 3 runs (15 atoms, 9 k-points, spin-polarised, light settings): 66 s to 12 min each on 4 vCPUs (Intel Xeon), summing to 20 min.", "r²SCAN+U relaxation, 5 runs (spin-polarised): from 3.6 min (15 atoms, 196 k-points, 2 steps) to 31 min (15 atoms, 100 k-points, 29 steps) on 16 vCPUs, summing to 59 min.", "r²SCAN+U single point with band energies, 2 runs (15 atoms, 196 k-points, spin-polarised): 92 s (bands at 44 k-points) and 2.6 min (bands at 138 k-points) on 16 vCPUs.", "r²SCAN+U single point with density of states (15 atoms, 36 k-points, 288-point k-mesh for the density of states, spin-polarised): 68 s on 16 vCPUs (Intel Xeon).", "r²SCAN+U+SOC single point with density of states (15 atoms, 36 k-points, 288-point k-mesh for the density of states): 6.1 min on 16 vCPUs (AMD EPYC).", "Together these used 33 vCPU-hours."]}}